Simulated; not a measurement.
{"formula": "Li2MgNpSe4", "space_group": "P2/m", "property": "electric field gradients and quadrupole couplings", "method": {"name": "r²SCAN", "program": "dft", "known_error": "In our tests on 74 crystals, none a known magnet or with a U, 83 quadrupole couplings lay typically 10% from the measured ones, but small ones can be far off, and in four salts with nearly degenerate d orbitals Fe's Mössbauer splittings were mostly 1.6 to 3 times too large."}, "notes": ["The gradients are for atoms at rest. Vzz is the tensor's principal value of largest size. A coupling is the size of eQVzz/h, for the isotope's tabulated quadrupole moment Q (Stone, IAEA, INDC(NDS)-0833, 2021). A site's number counts its element's sites in the structure's order.", "Spin–orbit coupling is left out, which can move the gradients at and beside Np. In our tests it moved some heavy elements' by next to nothing, and Bi's in Bi₂Se₃ by over half.", "The gradients are those of the magnetic state, whose order, uneven filling of the orbitals or slight distortion can give a site a gradient or an asymmetry that the structure's symmetry forbids. Where it makes a site's atoms differ, the largest is given. An NQR line leaves out the hyperfine field of that order, which would split it.", "The remaining notes are on the crystal's structure and ground state.", "A partly filled 5f shell has several states in r²SCAN, and a calculation can end in one that is up to 0.1 eV per atom above the lowest, with another gap and another ranking of the magnetic orders.", "The ground state's moments on neptunium are the spins alone, without the orbital moments that spin–orbit coupling brings. The real moments on neptunium, and their order, may be quite different, or they may vanish.", "r²SCAN puts the filled 5f levels of neptunium too high and the empty ones too low, so the real gap may be much wider than r²SCAN's.", "r²SCAN can choose the wrong magnetic order, or give one to a crystal that really has none."], "caution": "Some of these results are doubtful; see the notes after them.", "structure": {"cell": {"a": 6.808, "b": 4.032, "c": 6.831, "beta": 108.98}, "sites": [["Li", "1a", 0, 0, 0], ["Li", "1e", 0.5, 0.5, 0], ["Mg", "1f", 0, 0.5, 0.5], ["Np", "1g", 0.5, 0, 0.5], ["Se", "2m", 0.2412, 0, 0.7411], ["Se", "2n", 0.2466, 0.5, 0.2471]], "relaxed_in": "r²SCAN", "starting_structure": "a calculated one from the Alexandria database"}, "values": {"sites": {"Li1": {"Vzz_1e21_V_per_m2": -0.033, "asymmetry": 0.47, "isotope": "7Li", "quadrupole_coupling_size_MHz": 0.032, "highest_NQR_line_MHz": 0.017}, "Li2": {"Vzz_1e21_V_per_m2": 0.007, "asymmetry": 0.44, "isotope": "7Li", "quadrupole_coupling_size_MHz": 0.0069, "highest_NQR_line_MHz": 0.0036}, "Mg": {"Vzz_1e21_V_per_m2": 0.195, "asymmetry": 0.9, "Vzz_axis": "towards a neighbouring Se", "isotope": "25Mg", "quadrupole_coupling_size_MHz": 0.938, "highest_NQR_line_MHz": 0.252}, "Np": {"Vzz_1e21_V_per_m2": null}, "Se1": {"Vzz_1e21_V_per_m2": 2.09, "asymmetry": 0.51}, "Se2": {"Vzz_1e21_V_per_m2": 0.98, "asymmetry": 0.22}}}, "ground_state": {"method": "r²SCAN", "program": "dft", "energy_above_hull_meV_per_atom": 5, "magnetic_order": "antiferromagnetic"}, "notes_on_the_results": {"notes": ["In 10²¹ V/m², Vzz comes out as −5.01 (asymmetry 0.94) at Np. That isn't given as a value, since the f shell may be partly filled, and this calculation can't be relied on for which of its orbitals are filled.", "Where the asymmetry is near 1, Vzz's sign and axis say little."]}, "run_times": {"this_property": ["r²SCAN single point with electric field gradients (16 atoms, 120 k-points, spin-polarised): 8.2 min on 16 vCPUs (Intel Xeon)."]}}